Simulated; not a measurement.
{"formula": "C12H16N4NiO4S", "space_group": "C2/c", "property": "orbital make-up of the electronic states", "method": {"name": "r²SCAN+rVV10, with Löwdin's projections of the states", "program": "our DFT code", "known_error": "In our tests on 61 crystals, our DFT code and VASP agreed within 0.05 eV on a centre and 1 point on a share nine times in ten, but another choice of orbitals often changes a share by 10 to 60% of itself, and typically moves a centre by 0.1 eV, or by 0.3 for an early metal's d and 0.7 for a metal's p."}, "notes": ["Our DFT code projects the states on free atoms' orbitals, made orthogonal by Löwdin's method, and our own script averages over energy, so counts and shares are approximate.", "A shell's centre is the mean energy of the middle 80% of its filled states, over all its element's atoms, and its marks are the means around their 10% and 90% points. Its count includes its share of the bonds, so a formally empty shell has one too.", "Energies are from the valence-band top, and states are counted down to −12 eV. A shell may have gaps between its marks, so its centre is a mean and needn't be a level. Weight in a distant band can pull a mark far out, and the centre too.", "The shares of the highest filled and the lowest empty state are means over any states that are degenerate with them. Those within 0.3 eV can differ, since a flatter band nearby can outweigh that state.", "The rest of the states lies in shells that aren't named, such as most elements' outer s, or in no orbital, as between the atoms. Most metals' empty p shells aren't projected on, so their neighbours' counts and shares take in part of that weight.", "The remaining notes are on the crystal's structure and ground state.", "Without a U, the gap in r²SCAN+rVV10 of a compound with moments on an open d shell can be several times too narrow.", "r²SCAN+rVV10 can choose the wrong magnetic order, or give one to a crystal that really has none."], "caution": "Some of these results are doubtful; see the notes after them.", "structure": {"cell": {"a": 24.624, "b": 6.065, "c": 10.43, "beta": 114.48}, "sites": [["N", "8f", 0.0642, 0.2459, 0.0106], ["N", "8f", 0.0745, 0.0987, 0.6772], ["H", "8f", 0.0584, 0.3401, 0.925], ["H", "8f", 0.0613, 0.347, 0.0866], ["H", "8f", 0.0719, 0.2596, 0.7026], ["H", "8f", 0.0752, 0.0047, 0.7592], ["H", "8f", 0.1587, 0.3144, 0.9464], ["H", "8f", 0.1752, 0.3441, 0.7412], ["H", "8f", 0.2449, 0.0591, 0.0066], ["H", "8f", 0.2537, 0.2685, 0.6572], ["Ni", "4a", 0, 0, 0], ["C", "8f", 0.1193, 0.1279, 0.0592], ["C", "8f", 0.1244, 0.056, 0.6444], ["C", "8f", 0.1634, 0.1711, 0.0125], ["C", "8f", 0.1725, 0.1978, 0.6791], ["C", "8f", 0.2115, 0.0277, 0.0467], ["C", "8f", 0.2163, 0.1565, 0.63], ["O", "8f", 0.0309, 0.1867, 0.3762], ["O", "8f", 0.0457, 0.4661, 0.2317], ["S", "4e", 0, 0.3275, 0.25]], "relaxed_in": "r²SCAN+rVV10", "starting_structure": "a measured one from the Crystallography Open Database"}, "values": {"filled_shells": {"N 2p": {"electrons_per_atom": 4.1, "centre_eV": -6.06, "lower_mark_eV": -9.3, "upper_mark_eV": -2.1}, "H 1s": {"electrons_per_atom": 0.6, "centre_eV": -6.8, "lower_mark_eV": -10.0, "upper_mark_eV": -3.7}, "Ni 3d": {"electrons_per_atom": 8.3, "centre_eV": -1.49, "lower_mark_eV": -4.3, "upper_mark_eV": -0.4}, "C 2p": {"electrons_per_atom": 2.8, "centre_eV": -5.13, "lower_mark_eV": -9.8, "upper_mark_eV": -1.2}, "O 2p": {"electrons_per_atom": 4.9, "centre_eV": -3.98, "lower_mark_eV": -8.1, "upper_mark_eV": -1.5}, "S 3p": {"electrons_per_atom": 1.2, "centre_eV": -7.2, "lower_mark_eV": -8.3, "upper_mark_eV": -4.7}}, "shares_within_0.3_eV_of_the_valence_band_top_percent": {"Ni 3d": 34, "N 2p": 33, "C 2p": 16, "O 2p": 11, "H 1s": 1, "the rest": 6}, "shares_within_0.3_eV_of_the_conduction_band_bottom_percent": {"Ni 3d": 71, "C 2p": 14, "N 2p": 6, "O 2p": 4, "H 1s": 1, "S 3p": 1, "the rest": 5}, "shares_of_the_highest_filled_state_percent": {"N 2p": 40, "Ni 3d": 35, "C 2p": 16, "O 2p": 2, "H 1s": 1, "the rest": 6}, "shares_of_the_lowest_empty_state_percent": {"Ni 3d": 66, "C 2p": 21, "N 2p": 5, "O 2p": 2, "H 1s": 1, "S 3p": 1, "the rest": 4}, "other_spins_edge_below_the_valence_band_top_eV": 0.33, "other_spins_edge_above_the_conduction_band_bottom_eV": 0.7, "top_and_bottom_have_opposite_spins": true}, "ground_state": {"method": "r²SCAN+rVV10", "program": "our DFT code", "energy_above_hull_meV_per_atom": 155, "magnetic_order": "ferromagnetic", "kind_of_order_is_decided_in_this_method": false}, "notes_on_the_results": {"notes": ["What a shell has below the lowest energy that is counted, as in the 2s bands of N, O and F, is left out, so its count can be short. That limit may run through a band here, so the marks and centres of H 1s may depend on it.", "The remaining notes are on the crystal's structure and ground state.", "The magnetic order is undecided, since the lowest states are too close to rank with confidence.", "The gap depends on the order: in r²SCAN+rVV10 and on the same k-points, another state, with opposed spins and no net moment, has a gap that is 0.12 eV wider."]}, "run_times": {"this_property": ["Our DFT code, r²SCAN+rVV10 single point with density of states (76 atoms, 75 k-points, 600-point k-mesh for the density of states, spin-polarised): 8.2 min on 16 vCPUs (AMD EPYC)."]}}